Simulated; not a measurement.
{"material": "amorphous SiO₂/largely crystalline HfO₂ with an oxide layer of 50% Po and 50% Ta", "family": "dipole layers between amorphous silica and largely crystalline hafnia", "design": {"dopant": "Po", "codopant": "Ta", "share": 50}, "added_cations_1e14_per_cm2": {"Po": 3.63, "Ta": 3.63}, "method": "Learned potentials made this structure. NEP89 quenched the two films, and PET-MAD relaxed them, and then, with every mass set to 25 u, melted the middle of the stack at 5000 K, held it at 3200 K for 4.5 ps, cooled it to 1400 K in 9 ps and then to 100 K, and relaxed it. r²SCAN at 500 eV (PAW, Γ point, dipole correction) then relaxed it for up to 12 steps, towards 0.12 eV/Å. Atoms tagged 0 stayed where the potentials put them, and those tagged 2 moved as one body. The undoped stacks' and crystalline oxides' values were calculated beforehand in the DFT code, with the same PAW files. A threshold shift is the vacuum step of a blank, which is the same stack with a layer of HfO₂, less this stack's.", "check_against_measurements": "This method missed its check: for six elements, differences between mean shifts were 0.32 V off, where 0.25 was allowed and predicting no change gives 0.44. That supports a large change's direction, and not its size. The other quantities are unchecked. No measured shift was compared for Po.", "limits": "There is no silicon channel, gate metal or fixed charge, and the layer was put at the interface by hand. The potentials have no explicit long-range electrostatics. PET-MAD's energies favour large dipoles more than r²SCAN's do, so it probably exaggerates differences between layers. The slab's free faces can set its gap. The melt's height is fixed by an assumed volume for each oxide, which the added thickness mostly repeats.", "note": "This is one small glass. Its step scatters from glass to glass by 0.6 to 1.2 V, depending on the layer, so only the mean of many is a prediction. A state's shares are as the DFT code divides it among the atoms, and another division would give other shares.", "zero_of_the_shifts": "The blank only adds HfO₂ to HfO₂, which should shift nothing, yet its vacuum step lies 0.26 ± 0.05 V from that of the stack with no layer, for an unknown cause. So the zero of these shifts is unsure by about that much, and those from the blank were mostly more negative than the measured ones.", "threshold_shift_of_all_cells_V": {"mean": -0.796, "standard_error": 0.076, "cells": 125, "mean_from_the_stack_with_no_layer": -0.512}, "r2SCAN": {"vacuum_step_hafnia_less_silica_eV": -0.501, "slab_gap_eV": 2.528, "highest_filled_state_shares": {"Si": 0.0, "O": 0.95, "Hf": 0.04, "Po": 0.0, "Ta": 0.0}, "lowest_empty_state_shares": {"Si": 0.03, "O": 0.47, "Hf": 0.0, "Po": 0.5, "Ta": 0.0}, "threshold_shift_V": -1.521, "largest_force_left_eV_per_angstrom": 0.114, "dopants": {"Po": {"effective_coordination_number": 3.93, "oxygen_bond_angstrom": 2.083, "share_of_its_oxygens_on_Si": 0.67, "share_of_its_oxygens_on_Hf": 0.27}, "Ta": {"effective_coordination_number": 4.68, "oxygen_bond_angstrom": 1.919, "share_of_its_oxygens_on_Si": 0.26, "share_of_its_oxygens_on_Hf": 0.68}}, "Si_O_Si_bridges": 38, "oxygens_on_one_Si": 20, "O_O_bonds": 0}, "structure_from_the_learned_potentials": {"cell_angstrom": [10.5, 10.5, 30.0], "elements": "Si O Si O Si O Si Si O O O Si O Si O O O Si O O O O Si O Si O O O O Si O O O O O O Si Si Si Si Si O O O O O Si O O O O O O O O O Si O O O Si Si O O O Si O Si O O Si Si O O Hf Hf O O Hf O Hf O O O O Hf Hf O Hf O Hf O O Hf O O O O O Hf O Hf O O O O Hf O O O O Hf O O Hf O O Hf Hf O O Hf O Hf Hf O Hf O O O Hf O O O Hf O O O O O O Hf Hf O O Po Ta O O Po O O O Ta O O Po O Ta O Po O O O O Ta O O O O", "tags": "01010000111111011111110110011001001011101000011110000010000101001101001012122112212112211222111221112121111122121111221112221212122122122212122211111111111111111111111111", "positions_angstrom": [[3.743, 9.258, 7.466], [3.76, 4.796, 13.214], [0.996, 9.025, 6.624], [2.443, 2.821, 10.209], [5.669, 6.847, 7.632], [3.729, 0.395, 7.68], [1.188, 6.043, 6.305], [9.689, 3.949, 6.074], [1.522, 0.938, 14.851], [10.2, 8.974, 14.478], [7.765, 4.577, 14.948], [8.704, 1.409, 9.509], [1.662, 8.349, 10.944], [3.942, 5.5, 11.743], [6.398, 7.084, 9.057], [4.872, 6.794, 11.773], [2.91, 3.192, 15.192], [9.852, 3.562, 11.049], [0.24, 4.49, 10.075], [8.873, 0.502, 10.846], [5.207, 4.251, 15.451], [9.213, 4.282, 12.319], [3.985, 4.706, 6.426], [6.642, 1.089, 12.04], [5.163, 1.306, 12.542], [5.349, 4.508, 5.501], [6.988, 3.467, 7.334], [8.72, 2.916, 10.104], [8.763, 1.519, 13.39], [10.188, 5.199, 8.739], [9.614, 4.097, 7.701], [4.359, 1.667, 11.16], [8.946, 6.193, 9.024], [3.477, 3.138, 6.665], [10.255, 6.812, 11.161], [4.702, 2.614, 8.747], [4.175, 3.72, 14.355], [4.127, 9.639, 14.399], [4.073, 2.96, 10.161], [4.295, 1.884, 7.362], [6.684, 3.951, 16.022], [2.595, 9.152, 6.317], [4.532, 5.652, 7.677], [8.241, 4.316, 5.368], [0.747, 9.041, 8.235], [4.582, 4.342, 10.766], [1.291, 6.89, 11.627], [1.731, 0.19, 9.867], [8.337, 8.537, 10.084], [8.18, 1.117, 6.33], [0.695, 7.567, 5.958], [9.844, 1.242, 8.34], [0.072, 10.287, 6.136], [0.232, 5.026, 5.488], [9.979, 6.34, 15.129], [2.716, 5.594, 5.901], [6.854, 4.629, 6.183], [5.634, 1.477, 6.55], [7.288, 1.22, 8.741], [4.927, 2.48, 13.592], [9.772, 1.103, 6.688], [8.14, 0.501, 12.312], [5.046, 8.304, 7.129], [3.22, 8.6, 8.859], [7.641, 6.601, 11.458], [8.86, 7.058, 10.402], [6.85, 6.189, 6.693], [1.788, 9.092, 9.506], [0.929, 5.877, 7.916], [10.278, 2.436, 5.89], [0.874, 5.729, 14.532], [7.044, 1.832, 7.245], [4.001, 5.87, 18.154], [3.072, 3.076, 22.619], [4.395, 7.737, 19.288], [1.824, 6.568, 24.205], [5.927, 4.822, 24.629], [7.197, 4.634, 20.434], [5.369, 1.225, 19.316], [0.677, 4.818, 24.632], [1.824, 3.07, 24.205], [9.628, 8.116, 20.968], [8.322, 3.069, 22.62], [7.0, 1.011, 20.538], [1.14, 9.9, 19.585], [9.736, 8.318, 23.101], [7.074, 3.07, 24.206], [1.703, 8.398, 16.808], [2.829, 10.21, 20.541], [0.68, 8.318, 24.626], [4.486, 8.322, 23.101], [5.601, 10.072, 22.816], [2.275, 7.329, 19.387], [8.487, 1.108, 17.023], [1.806, 1.696, 20.39], [0.679, 1.32, 24.628], [8.321, 6.573, 22.619], [4.41, 4.51, 20.956], [4.391, 0.093, 15.748], [2.267, 6.55, 17.409], [3.12, 4.823, 24.577], [7.77, 6.624, 20.603], [0.35, 6.566, 22.816], [6.496, 2.839, 18.952], [5.411, 8.656, 14.682], [9.005, 6.645, 18.999], [8.388, 9.865, 20.505], [7.015, 8.533, 20.404], [0.352, 3.07, 22.815], [3.07, 10.069, 22.618], [4.109, 10.078, 19.002], [9.737, 4.818, 23.102], [9.672, 5.085, 20.992], [5.866, 6.515, 19.758], [0.284, 1.084, 19.094], [4.223, 1.324, 21.014], [8.371, 1.324, 24.577], [1.823, 10.068, 24.202], [0.444, 6.328, 20.06], [9.775, 2.473, 15.816], [4.061, 8.543, 21.054], [9.737, 1.321, 23.102], [5.928, 1.32, 24.631], [7.072, 6.571, 24.204], [8.079, 2.786, 20.299], [3.121, 8.32, 24.576], [5.472, 4.621, 19.125], [3.12, 1.322, 24.57], [5.234, 8.225, 17.481], [8.368, 4.821, 24.574], [4.486, 4.821, 23.102], [9.612, 1.324, 20.903], [8.372, 8.321, 24.577], [8.32, 10.072, 22.62], [9.064, 3.355, 14.075], [5.6, 3.071, 22.817], [3.071, 6.571, 22.619], [5.929, 8.323, 24.628], [0.583, 5.738, 18.057], [0.348, 10.069, 22.816], [1.704, 4.637, 20.267], [4.488, 1.32, 23.1], [7.074, 10.07, 24.206], [5.6, 6.572, 22.814], [7.142, 2.413, 16.147], [8.98, 5.767, 17.113], [5.852, 9.586, 16.464], [4.4, 10.46, 13.009], [1.222, 6.617, 13.22], [1.951, 1.318, 11.511], [0.271, 2.376, 11.721], [9.12, 2.444, 18.532], [2.613, 9.142, 14.399], [2.911, 3.296, 20.538], [7.687, 9.868, 15.68], [6.502, 0.363, 17.732], [8.324, 8.183, 14.533], [6.792, 4.888, 17.368], [1.04, 9.628, 15.587], [2.462, 5.876, 11.147], [6.353, 8.064, 10.856], [2.08, 5.808, 15.573], [1.398, 2.205, 17.601], [8.975, 10.425, 18.704], [0.543, 4.082, 14.411], [1.241, 2.496, 15.804], [3.989, 2.953, 18.97], [7.949, 9.478, 12.811], [8.136, 7.522, 16.585], [10.421, 0.136, 16.755]]}, "structure_after_r2SCAN": {"cell_angstrom": [10.5, 10.5, 30.0], "elements": "Si O Si O Si O Si Si O O O Si O Si O O O Si O O O O Si O Si O O O O Si O O O O O O Si Si Si Si Si O O O O O Si O O O O O O O O O Si O O O Si Si O O O Si O Si O O Si Si O O Hf Hf O O Hf O Hf O O O O Hf Hf O Hf O Hf O O Hf O O O O O Hf O Hf O O O O Hf O O O O Hf O O Hf O O Hf Hf O O Hf O Hf Hf O Hf O O O Hf O O O Hf O O O O O O Hf Hf O O Po Ta O O Po O O O Ta O O Po O Ta O Po O O O O Ta O O O O", "tags": "01010000111111011111110110011001001011101000011110000010000101001101001012122112212112211222111221112121111122121111221112221212122122122212122211111111111111111111111111", "positions_angstrom": [[3.743, 9.258, 7.466], [4.044, 5.021, 13.024], [0.996, 9.025, 6.624], [2.457, 2.928, 10.133], [5.669, 6.847, 7.632], [3.729, 0.395, 7.68], [1.188, 6.043, 6.305], [9.689, 3.949, 6.074], [1.748, 1.173, 14.771], [10.362, 9.348, 14.556], [8.006, 5.13, 14.858], [8.713, 1.436, 9.507], [1.645, 8.49, 10.955], [4.0, 5.74, 11.567], [6.398, 7.084, 9.057], [4.826, 7.102, 11.552], [3.155, 3.385, 14.861], [9.856, 3.583, 11.079], [0.233, 4.505, 10.081], [8.959, 0.533, 10.824], [5.407, 4.63, 15.334], [9.258, 4.327, 12.347], [3.985, 4.706, 6.426], [6.666, 1.049, 11.859], [5.324, 1.581, 12.508], [5.349, 4.508, 5.501], [6.988, 3.467, 7.334], [8.716, 2.936, 10.127], [8.684, 1.711, 13.316], [10.188, 5.199, 8.739], [9.614, 4.097, 7.701], [4.409, 2.058, 11.251], [8.946, 6.193, 9.024], [3.477, 3.138, 6.665], [10.281, 6.885, 11.131], [4.702, 2.614, 8.747], [4.475, 3.994, 14.194], [4.26, 9.974, 14.415], [4.072, 3.17, 10.092], [4.295, 1.884, 7.362], [6.915, 4.456, 15.884], [2.595, 9.152, 6.317], [4.532, 5.652, 7.677], [8.241, 4.316, 5.368], [0.747, 9.041, 8.235], [4.557, 4.63, 10.493], [1.298, 7.028, 11.628], [1.809, 0.271, 9.822], [8.403, 8.596, 9.946], [8.18, 1.117, 6.33], [0.695, 7.567, 5.958], [9.844, 1.242, 8.34], [0.072, 10.287, 6.136], [0.232, 5.026, 5.488], [10.294, 6.756, 15.323], [2.716, 5.594, 5.901], [6.854, 4.629, 6.183], [5.634, 1.477, 6.55], [7.288, 1.22, 8.741], [5.418, 2.816, 13.523], [9.772, 1.103, 6.688], [8.19, 0.595, 12.276], [5.046, 8.304, 7.129], [3.22, 8.6, 8.859], [7.66, 6.746, 11.438], [8.889, 7.122, 10.363], [6.85, 6.189, 6.693], [1.8, 9.165, 9.492], [0.929, 5.877, 7.916], [10.278, 2.436, 5.89], [1.038, 5.993, 14.599], [7.044, 1.832, 7.245], [4.292, 6.222, 18.088], [3.384, 3.47, 22.56], [4.653, 8.103, 19.227], [2.135, 6.962, 24.147], [6.238, 5.217, 24.571], [7.516, 5.029, 20.336], [5.663, 1.655, 19.265], [0.988, 5.213, 24.573], [2.135, 3.464, 24.147], [9.953, 8.507, 20.909], [8.633, 3.464, 22.561], [7.305, 1.404, 20.461], [1.433, 10.281, 19.566], [10.047, 8.712, 23.043], [7.385, 3.465, 24.147], [1.995, 8.654, 16.783], [3.149, 10.614, 20.491], [0.991, 8.713, 24.567], [4.797, 8.716, 23.042], [5.912, 10.466, 22.757], [2.549, 7.66, 19.323], [8.752, 1.443, 17.002], [2.122, 2.108, 20.222], [0.99, 1.715, 24.57], [8.632, 6.968, 22.56], [4.727, 4.905, 20.897], [4.48, 0.418, 15.767], [2.519, 6.806, 17.38], [3.431, 5.218, 24.519], [8.033, 7.024, 20.576], [0.661, 6.961, 22.757], [6.828, 3.234, 18.875], [5.614, 9.081, 14.638], [9.275, 7.063, 18.982], [8.704, 10.244, 20.463], [7.319, 8.934, 20.407], [0.663, 3.465, 22.757], [3.382, 10.464, 22.559], [4.416, 10.494, 18.927], [10.048, 5.213, 23.044], [9.979, 5.452, 20.93], [6.14, 6.914, 19.709], [0.616, 1.45, 18.986], [4.514, 1.732, 20.95], [8.682, 1.718, 24.518], [2.134, 10.463, 24.144], [0.719, 6.74, 20.051], [10.02, 2.529, 15.649], [4.353, 8.938, 20.969], [10.048, 1.715, 23.043], [6.24, 1.715, 24.572], [7.384, 6.966, 24.146], [8.395, 3.172, 20.24], [3.432, 8.715, 24.517], [5.767, 5.006, 19.074], [3.432, 1.717, 24.512], [5.574, 8.613, 17.456], [8.679, 5.216, 24.515], [4.797, 5.216, 23.044], [9.923, 1.709, 20.799], [8.683, 8.715, 24.519], [8.632, 10.466, 22.562], [9.036, 3.508, 14.167], [5.911, 3.465, 22.758], [3.382, 6.965, 22.56], [6.24, 8.718, 24.57], [0.812, 6.069, 18.056], [0.659, 10.464, 22.757], [2.021, 5.04, 20.261], [4.8, 1.715, 23.041], [7.386, 10.465, 24.148], [5.911, 6.967, 22.756], [7.522, 2.93, 15.854], [9.231, 6.115, 17.162], [6.044, 10.006, 16.428], [4.404, 10.871, 13.054], [1.269, 6.831, 13.225], [2.031, 1.433, 11.429], [0.324, 2.394, 11.697], [9.414, 2.805, 18.414], [2.795, 9.352, 14.383], [3.22, 3.698, 20.509], [7.898, 10.183, 15.656], [6.728, 0.887, 17.568], [8.544, 8.452, 14.614], [7.004, 5.278, 17.28], [1.284, 9.912, 15.612], [2.45, 6.01, 11.127], [6.442, 8.206, 10.742], [2.327, 5.993, 15.545], [1.677, 2.675, 17.434], [9.196, 10.781, 18.62], [0.588, 4.385, 14.482], [1.485, 2.804, 15.637], [4.309, 3.362, 18.917], [8.086, 9.578, 12.797], [8.374, 7.856, 16.636], [10.824, 0.469, 16.874]]}, "run_times": ["melt and quench of 2 cells with the learned potential PET-MAD, 64 runs (170 atoms): 2,126 to 9,686 s each on 4 vCPUs (AMD EPYC, Intel Xeon).", "r²SCAN relaxation, 126 runs (170 atoms): 477 to 2,727 s each on 16 vCPUs (AMD EPYC, Intel Xeon).", "HSE06 single point, 4 runs (170 atoms): 732 to 1,342 s each on 16 vCPUs (AMD EPYC, Intel Xeon)."]}